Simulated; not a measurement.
{"formula": "La10Ge3Sb3", "space_group": "P-62m", "property": "orbital make-up of the electronic states", "method": {"name": "r²SCAN, with Löwdin's projections of the states", "program": "our DFT code", "known_error": "In our tests on 61 crystals, our DFT code and VASP agreed within 0.05 eV on a centre and 1 point on a share nine times in ten, but another choice of orbitals often changes a share by 10 to 60% of itself, and typically moves a centre by 0.1 eV, or by 0.3 for an early metal's d and 0.7 for a metal's p."}, "notes": ["Our DFT code projects the states on free atoms' orbitals, made orthogonal by Löwdin's method, and our own script averages over energy, so counts and shares are approximate.", "A shell's centre is the mean energy of the middle 80% of its filled states, over all its element's atoms, and its marks are the means around their 10% and 90% points. Its count includes its share of the bonds, so a formally empty shell has one too.", "Energies are from the Fermi level, and states are counted down to −12 eV, or −17 for La 5d, Ge 4s, Ge 4p, Sb 5s and Sb 5p. A shell may have gaps between its marks, so its centre is a mean and needn't be a level. Weight in a distant band can pull a mark far out, and the centre too.", "Densities of states are of both spins, and are converged to about 5%, except beside narrow peaks and in dips. Those at the Fermi level are averaged over about 0.1 eV, so beside a steep edge they take in its tail.", "The rest of the states lies in shells that aren't named, such as most elements' outer s, or in no orbital, as between the atoms. Most metals' empty p shells aren't projected on, so their neighbours' counts and shares take in part of that weight.", "The d shell of La is wide enough to take in part of the neighbours' states, so its weight in the filled states and at the Fermi level can be too high.", "The f shell of La is empty in the free atom, so its count is mixed in from other states, and its weight in the filled states and at the Fermi level depends much on the projection.", "These states are calculated without spin–orbit coupling, which would split Sb 5p.", "The remaining notes are on the crystal's structure and ground state.", "r²SCAN can give a metal moments that are too large, or that the real one lacks, and can choose the wrong order."], "values": {"filled_shells": {"La 5d": {"electrons_per_atom": 2.1, "centre_eV": -1.69, "lower_mark_eV": null, "upper_mark_eV": -0.3}, "La 4f": {"electrons_per_atom": 0.1, "centre_eV": -1.41, "lower_mark_eV": -3.8, "upper_mark_eV": -0.2}, "Ge 4s": {"electrons_per_atom": 1.4, "centre_eV": -7.77, "lower_mark_eV": -8.0, "upper_mark_eV": -7.1}, "Ge 4p": {"electrons_per_atom": 3.0, "centre_eV": -1.56, "lower_mark_eV": -2.9, "upper_mark_eV": -0.9}, "Sb 5s": {"electrons_per_atom": 1.5, "centre_eV": -9.39, "lower_mark_eV": -9.6, "upper_mark_eV": -8.8}, "Sb 5p": {"electrons_per_atom": 3.6, "centre_eV": -2.72, "lower_mark_eV": -3.4, "upper_mark_eV": -1.4}}, "states_at_the_fermi_level_per_eV_per_atom": 0.71, "mean_states_per_eV_per_atom_in_ranges_from_the_fermi_level": {"−1.5 to 0 eV": 0.76, "−0.3 to 0 eV": 0.61, "0 to 0.3 eV": 0.92, "0 to 1.5 eV": 1.22}, "shares_at_the_fermi_level_percent": {"La 5d": 78, "La 4f": 7, "Ge 4p": 4, "Sb 5p": 2, "the rest": 8}, "states_at_the_fermi_level_per_eV_per_atom_of_its_element": {"La 5d": 0.89, "La 4f": 0.075, "Ge 4s": 0.01, "Ge 4p": 0.15, "Sb 5s": 0.01, "Sb 5p": 0.089}}, "structure": {"cell": {"a": 9.408, "c": 6.688}, "sites": [["La", "3f", 0.2632, 0, 0], ["La", "3g", 0.7367, 0, 0.5], ["La", "4h", "1/3", "2/3", 0.2404], ["Ge", "3f", 0.6227, 0, 0], ["Sb", "3g", 0.3835, 0, 0.5]], "relaxed_in": "r²SCAN", "starting_structure": "a calculated one from the Alexandria database"}, "ground_state": {"method": "r²SCAN", "program": "our DFT code", "energy_above_hull_meV_per_atom": 56, "magnetic_order": "ferromagnetic"}, "notes_on_the_results": {"notes": ["Part of La 5d lies far down, among the s bands, which pull its lower mark down to −5.6 eV, so that isn't given as a value.", "Within 1.5 eV of the Fermi level the density of states, per eV and atom and averaged over about 0.1 eV, is highest (2.44) at the upper end of that range. Within 1.5 eV of the Fermi level it is lowest (0.52) at −0.45 eV."]}, "run_times": {"this_property": ["Our DFT code, r²SCAN single point with density of states (16 atoms, 150 k-points, 640-point k-mesh for the density of states, spin-polarised): 4.3 min on 16 vCPUs (Intel Xeon)."]}}